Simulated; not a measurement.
{"formula": "Li7P3S11", "space_group": "P-1", "property": "orbital make-up of the electronic states", "method": {"name": "r²SCAN, with Löwdin's projections of the states", "program": "our DFT code", "known_error": "In our tests on 61 crystals, our DFT code and VASP agreed within 0.05 eV on a centre and 1 point on a share nine times in ten, but another choice of orbitals often changes a share by 10 to 60% of itself, and typically moves a centre by 0.1 eV, or by 0.3 for an early metal's d and 0.7 for a metal's p."}, "notes": ["Our DFT code projects the states on free atoms' orbitals, made orthogonal by Löwdin's method, and our own script averages over energy, so counts and shares are approximate.", "A shell's centre is the mean energy of the middle 80% of its filled states, over all its element's atoms, and its marks are the means around their 10% and 90% points. Its count includes its share of the bonds, so a formally empty shell has one too.", "Energies are from the valence-band top, and states are counted down to −17 eV. A shell may have gaps between its marks, so its centre is a mean and needn't be a level. Weight in a distant band can pull a mark far out, and the centre too.", "The shares of the highest filled and the lowest empty state are means over any states that are degenerate with them. Those within 0.3 eV can differ, since a flatter band nearby can outweigh that state.", "The remaining notes are on the crystal's structure and ground state.", "The gap in r²SCAN is typically 20 to 30% too narrow, by our tests."], "caution": "Some of these results are doubtful; see the notes after them.", "values": {"filled_shells": {"P 3p": {"electrons_per_atom": 2.8, "centre_eV": null, "lower_mark_eV": null, "upper_mark_eV": -3.9}, "S 3p": {"electrons_per_atom": 4.8, "centre_eV": -2.04, "lower_mark_eV": -5.5, "upper_mark_eV": -0.4}}, "shares_within_0.3_eV_of_the_valence_band_top_percent": {"S 3p": 98, "the rest": 2}, "shares_within_0.3_eV_of_the_conduction_band_bottom_percent": {"S 3p": 49, "P 3p": 7, "the rest": 43}, "shares_of_the_highest_filled_state_percent": {"S 3p": 98, "the rest": 2}, "shares_of_the_lowest_empty_state_percent": {"S 3p": 50, "P 3p": 6, "the rest": 44}}, "structure": {"cell": {"a": 6.293, "b": 12.198, "c": 12.516, "alpha": 107.63, "beta": 102.67, "gamma": 102.26}, "sites": [["Li", "2i", 0.0892, 0.2944, 0.2966], ["Li", "2i", 0.1497, 0.6068, 0.8834], ["Li", "2i", 0.2004, 0.0328, 0.7497], ["Li", "2i", 0.2586, 0.3318, 0.9048], ["Li", "2i", 0.3063, 0.8168, 0.2961], ["Li", "2i", 0.3067, 0.6767, 0.504], ["Li", "2i", 0.4067, 0.1344, 0.1171], ["P", "2i", 0.1443, 0.8331, 0.0578], ["P", "2i", 0.1775, 0.2222, 0.5489], ["P", "2i", 0.5262, 0.5277, 0.7259], ["S", "2i", 0.0843, 0.1895, 0.6827], ["S", "2i", 0.0919, 0.8228, 0.598], ["S", "2i", 0.1457, 0.6758, 0.0856], ["S", "2i", 0.2022, 0.8201, 0.9003], ["S", "2i", 0.1852, 0.5119, 0.2976], ["S", "2i", 0.1672, 0.1403, 0.9442], ["S", "2i", 0.2465, 0.4115, 0.5755], ["S", "2i", 0.3872, 0.9709, 0.1985], ["S", "2i", 0.5181, 0.6857, 0.703], ["S", "2i", 0.4661, 0.5216, 0.8759], ["S", "2i", 0.4321, 0.1574, 0.5164]], "relaxed_in": "r²SCAN", "starting_structure": "a calculated one from the Materials Project"}, "ground_state": {"method": "r²SCAN", "program": "our DFT code", "energy_above_hull_meV_per_atom": 26, "magnetic_order": "none"}, "notes_on_the_results": {"notes": ["Part of P 3p lies far down, among the s bands, which pull its lower mark down to −12.7 eV, and can pull its centre too, which comes out at −7.37 eV, so neither is given as a value.", "The rest of the states lies in shells that aren't named, such as most elements' outer s, or in no orbital, as between the atoms. At the conduction-band bottom it is so large that the named shells are a poor description. Most metals' empty p shells aren't projected on, so their neighbours' counts and shares take in part of that weight.", "The remaining notes are on the crystal's structure and ground state.", "The crystal's relaxation moved far from the starting structure."]}, "run_times": {"this_property": ["Our DFT code, r²SCAN single point with density of states (42 atoms, 45 k-points, 250-point k-mesh for the density of states): 2.0 min on 16 vCPUs (AMD EPYC)."]}}